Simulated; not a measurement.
{"film": "amorphous Al₂SiO₅", "guest": "Ga", "method": "Plane-wave PAW DFT in our DFT code, at Γ, in fixed periodic cells with one added atom of the guest. Many starts were proposed by a learned potential, and r²SCAN found every structure here, with a cutoff of 330 eV, coarse grids and a held total spin. Energies are single points at those structures, with a free spin and the program's search for lower electronic states, in r²SCAN, r²SCAN+rVV10 and PBEsol at 570 eV, and in HSE06 and DD-PBE0 at 510 eV. (The cutoffs are smooth, and the program's warnings quote their upper ends, 10% higher.) Another method may prefer another site, spin or path than r²SCAN's. DD-PBE0 is PBE0 with 1/ε∞ of exact exchange, here 0.39. A full shell with a wide gap was tested for a magnetic state only in r²SCAN. There is no spin–orbit coupling, and no thermal or zero-point term. A cell's highest filled and lowest empty Kohn–Sham levels are given where they lie at the guest, shifted for its images, which can put them outside the gap.", "cells": "The film is modelled by 6 periodic cells, with no surface, which were chosen from 8 for a low energy, a wide gap and few dangling bonds. First the learned potential PET-MAD-S 1.6 quenched them from the melt at a median rate of about 70 K/ps, with springs to keep hot anions from pairing. r²SCAN, in an earlier build of our DFT code, then aged each by keeping whichever of over 100 local disturbances lowered it, and r²SCAN+rVV10 relaxed it to zero stress. This record uses 2 of them.", "check_against_measurements": "We found no measured energy of solution or charge level to check these against. Ten ions' bonds in silica, two silicate glasses and As₂Se₃ were a mean of 3.7% from those in X-ray absorption, and mostly too long, which missed our mark of 3%. The measured ions have compensating charges nearby, which these lack, and six are in a glass of another composition.", "known_errors": "Cells scatter by a median 0.14 eV, and in 10 trials another seed's first search moved the stablest energy by a mean of 0.15 eV (each about 6% of a typical one), and at worst by 0.65 eV. In cells four times as large, 9 energies at charge +1 moved by a mean of 0.02 eV (about 1%), 16 at +2 by 0.10 eV (2%), and 10 at higher charges by 0.25 eV (5%), and at worst by 0.53 eV. About a tenth of charged sites have a potential that is centred away from the guest, and can be further off. VASP's r²SCAN, at the same structures, differed from 21 energies of solution by a mean of 0.04 eV (1.5%). A search twice as hard found a site over 0.1 eV lower for 16 of 81 charges, and ended that much higher for 3. Real films have rarer and deeper sites, and other defects, than a few small cells do, and their density may differ.", "film_alone": {"atoms_in_a_cell": {"Al": 28, "O": 70, "Si": 14}, "density_g_per_cm3": 2.85, "r²SCAN_permittivity_at_Γ_as_a_median_of_three_cells": {"static": 6.53, "optical": 2.55}, "gap_at_Γ_eV": {"r²SCAN": 4.64, "r²SCAN+rVV10": 4.55, "PBEsol": 3.92, "HSE06": 5.75, "DD-PBE0": 7.94}}, "definitions": "An energy of solution is that of moving one atom from its own crystal (orthorhombic (α) Ga, relaxed in each semilocal method on a dense mesh), or from the vacuum, to the lowest site found in a cell. Any electrons go to or from the middle of that method's gap. A real contact sets another Fermi level, and each eV higher adds the charge × 1 eV, so a negative energy needn't mean that the metal dissolves. A charge is the whole cell's, and needn't be the guest's oxidation state. Its images are corrected by Kumagai and Oba's scheme. Charges from 0 to +3 were tried. A learned potential relaxed over 100 starts in a cell, in its voids and its bonds, and at each charge r²SCAN relaxed the lowest few and some others. In cell 1 r²SCAN also started from low sites found there for Mn, Mo and Al. In cell 2 r²SCAN also started from low sites found there for Cu, Mn and Rh. The guest replaces no atom, so a slow reaction with the film could end lower. A charge has values only if r²SCAN leaves no loose electron, hole or spin in the film in at least half of the cells, though the film's own bonds may take up or give a pair of electrons. A level under 0 or over the gap lies in a band. Two of the film's atoms count as bonded up to 0.33 Å over their covalent radii's sum, unless both are Si, Ge, B or P and they share two or more N, O or C neighbours. A bond is listed as broken or made only if their distance also changes by over 0.5 Å, and a metal's contacts with metals, Si or Ge aren't listed.", "stablest_charge_at_mid-gap": {"r²SCAN": "+1", "r²SCAN+rVV10": "+1", "PBEsol": "+1", "HSE06": "+1", "DD-PBE0": "+3"}, "its_mean_energy_of_solution_eV": {"from_its_crystal": {"r²SCAN": 0.41, "r²SCAN+rVV10": 0.21, "PBEsol": 0.12}, "from_the_free_atom": {"r²SCAN": -2.43, "r²SCAN+rVV10": -2.82, "PBEsol": -2.94, "HSE06": -2.43, "DD-PBE0": -2.75}}, "references'_moments_μB": {"the_free_atom": 1.0}, "mean_charge_levels_over_the_valence_edge_eV": {"r²SCAN": {"+3/+1": 1.77, "+1/0": 4.06}, "r²SCAN+rVV10": {"+3/+1": 1.76, "+1/0": 4.04}, "PBEsol": {"+3/+1": 1.45, "+1/0": 3.89}, "HSE06": {"+3/+1": 2.65, "+1/0": 4.95}, "DD-PBE0": {"+3/+1": 4.02, "+1/0": 6.23}}, "methods_agree_on": {"the_stablest_charge": false, "the_sign_from_its_crystal": true, "the_sign_from_the_free_atom": true}, "by_charge": {"0": {"mean_from_its_crystal_eV": {"r²SCAN": 2.15, "r²SCAN+rVV10": 1.98, "PBEsol": 2.06}, "mean_from_the_free_atom_eV": {"r²SCAN": -0.69, "r²SCAN+rVV10": -1.05, "PBEsol": -1.01, "HSE06": -0.35, "DD-PBE0": -0.39}, "r²SCAN_lowest_sites": {"cell 1": {"from_its_crystal_eV": 2.51, "film's_bonds_changed": {"made": {"Al–O": 2}}, "neighbours_Å": "O 2.26, Al 2.67", "guest's_Bader_charge_e": 0.3, "cell's_moment_μB": 1.0, "guest's_Hirshfeld_moment_μB": 0.43, "highest_filled_level": {"over_the_film's_valence_edge_eV": 3.51, "share_on_the_guest": 0.43}, "atoms_within_3.6_Å_of_the_guest_xyz": "O 0.83 -1.44 -1.52; O 0.58 -0.47 2.39; O -1.84 0.66 1.63; Al -2.20 -0.99 1.15; O -1.41 -0.35 -2.33; O -0.50 2.91 0.07; Si -0.10 -1.16 -2.82; O 2.78 1.34 -0.66; O 2.63 1.02 1.90; Si 1.51 0.75 3.02; O -3.01 -1.72 -0.31; Al 1.81 -2.82 -1.17; O -1.48 -2.12 2.44"}, "cell 2": {"from_its_crystal_eV": 1.79, "film's_bonds_changed": {"broken": {"Si–O": 1}, "made": {"Al–O": 1, "Si–O": 1}}, "neighbours_Å": "O 1.98, Al 2.83", "guest's_Bader_charge_e": 0.23, "cell's_moment_μB": 1.0, "guest's_Hirshfeld_moment_μB": 0.46, "highest_filled_level": {"over_the_film's_valence_edge_eV": 3.39, "share_on_the_guest": 0.47}, "atoms_within_3.6_Å_of_the_guest_xyz": "O 0.78 -0.27 -1.80; O -0.35 -2.41 0.59; Al 1.50 0.34 2.38; O -0.83 3.00 0.41; O 0.82 -1.38 2.72; Si 0.87 -2.61 1.61; O 1.00 2.18 2.36; Al 2.37 0.25 -2.44; O -3.15 1.31 0.38; Al 0.06 -0.54 -3.42; Al -2.09 -2.68 0.93; Al 0.74 3.33 0.90"}}}, "+1": {"mean_from_its_crystal_eV": {"r²SCAN": 0.41, "r²SCAN+rVV10": 0.21, "PBEsol": 0.12}, "mean_from_the_free_atom_eV": {"r²SCAN": -2.43, "r²SCAN+rVV10": -2.82, "PBEsol": -2.94, "HSE06": -2.43, "DD-PBE0": -2.65}, "r²SCAN_lowest_sites": {"cell 1": {"from_its_crystal_eV": 0.38, "charge_correction_in_that_eV": 0.18, "film's_bonds_changed": {"broken": {"Al–O": 2}, "made": {"Al–O": 2, "Si–O": 1}}, "neighbours_Å": "O 2.10, O 2.21", "guest's_Bader_charge_e": 0.8, "cell's_moment_μB": 0, "highest_filled_level": {"over_the_film's_valence_edge_eV": 1.07, "share_on_the_guest": 0.51}, "atoms_within_3.6_Å_of_the_guest_xyz": "O -0.17 1.77 1.13; O 1.97 -0.35 0.96; O 0.38 2.03 -1.44; O 0.95 -2.43 -0.75; O 0.44 -1.99 2.04; Al 0.73 2.92 0.06; O -2.12 -0.95 2.01; O -3.13 -0.02 -0.35; Si -0.33 1.48 -2.79; O -1.67 0.51 -2.66; Al 2.06 -2.29 0.78; Si -1.15 -2.29 1.90; Al -0.80 -3.00 -1.00; Si -0.18 1.76 2.79; O -1.76 -1.94 -2.11; O 0.59 0.16 -3.33; O -1.50 -3.04 0.55; Al 1.72 -0.69 2.91; O 0.54 0.50 3.38; O 2.48 2.45 0.40; Al 3.15 0.97 1.22"}, "cell 2": {"from_its_crystal_eV": 0.44, "charge_correction_in_that_eV": 0.25, "film's_bonds_changed": {"broken": {"Al–O": 2, "Si–O": 1}, "made": {"Al–O": 1, "Si–O": 1}}, "neighbours_Å": "O 2.20, O 2.21", "guest's_Bader_charge_e": 0.81, "cell's_moment_μB": 0, "highest_filled_level": {"over_the_film's_valence_edge_eV": 0.35, "share_on_the_guest": 0.53}, "atoms_within_3.6_Å_of_the_guest_xyz": "O 0.10 -1.40 -1.70; O -2.01 -0.64 -0.67; O 0.34 -1.35 2.59; O 2.74 1.11 -0.36; O 2.10 0.34 2.10; Al -1.59 -1.15 -2.31; O 1.29 -2.73 0.27; O 0.68 2.14 -2.11; Si 1.18 -2.56 -1.33; Si -3.23 0.12 0.01; Si 2.58 1.56 1.18; O -1.26 0.55 -3.05; O 1.48 2.75 1.21; O -1.18 2.87 1.36; Al 0.26 -2.94 1.69; O -3.03 0.07 1.64; O -3.04 1.74 -0.07"}}}, "+2": {"mean_from_its_crystal_eV": {"r²SCAN": 1.49, "r²SCAN+rVV10": 1.25, "PBEsol": 1.28}, "mean_from_the_free_atom_eV": {"r²SCAN": -1.35, "r²SCAN+rVV10": -1.78, "PBEsol": -1.79, "HSE06": -1.6, "DD-PBE0": -2.09}, "r²SCAN_lowest_sites": {"cell 1": {"from_its_crystal_eV": 1.15, "charge_correction_in_that_eV": 0.88, "film's_bonds_changed": {"broken": {"Al–O": 2}, "made": {"Al–O": 3, "Si–O": 1}}, "neighbours_Å": "O 1.91, O 1.95, O 2.07", "guest's_Bader_charge_e": 1.38, "cell's_moment_μB": 1.0, "guest's_Hirshfeld_moment_μB": 0.55, "highest_filled_level": {"over_the_film's_valence_edge_eV": 0.3, "share_on_the_guest": 0.51}, "lowest_empty_level": {"over_the_film's_valence_edge_eV": 1.99, "share_on_the_guest": 0.5}, "atoms_within_3.6_Å_of_the_guest_xyz": "O 1.66 -0.44 0.85; O -0.47 1.55 1.09; O 0.09 1.56 -1.36; O 0.61 -2.54 -0.77; Al 0.32 2.83 -0.01; O 0.17 -2.12 1.99; Si -0.62 1.17 -2.80; Al 1.77 -2.49 0.76; O 2.12 2.31 0.33; Si -0.49 1.55 2.78; Al 2.89 0.89 1.21; O -2.39 -1.10 1.99; O -1.96 0.23 -2.67; O 0.30 -0.12 -3.36; O 0.23 0.30 3.36; O -3.36 -0.26 -0.38; Al 1.43 -0.88 2.95; Si -1.44 -2.44 1.90; Al -1.11 -3.25 -1.00"}, "cell 2": {"from_its_crystal_eV": 1.82, "charge_correction_in_that_eV": 0.94, "film's_bonds_changed": {"broken": {"Al–O": 1, "Si–O": 1}, "made": {"Si–O": 1}}, "neighbours_Å": "O 1.87, O 2.03, O 2.10", "guest's_Bader_charge_e": 1.38, "cell's_moment_μB": 1.0, "guest's_Hirshfeld_moment_μB": 0.58, "highest_filled_level": {"over_the_film's_valence_edge_eV": -0.08, "share_on_the_guest": 0.5}, "lowest_empty_level": {"over_the_film's_valence_edge_eV": 1.54, "share_on_the_guest": 0.52}, "atoms_within_3.6_Å_of_the_guest_xyz": "O 0.92 -0.17 -1.62; O -0.33 -1.87 0.71; O 1.40 -0.36 1.53; Si 1.10 -2.00 1.54; O -0.62 3.08 0.61; O -2.84 1.44 0.50; Al 0.18 -0.40 -3.31; O -2.88 0.17 -1.77; Al -2.00 -2.56 1.05; Al 2.54 0.38 -2.29; Al 2.07 0.81 2.66; O 2.21 -2.74 0.69"}}}, "+3": {"mean_from_its_crystal_eV": {"r²SCAN": 1.5, "r²SCAN+rVV10": 1.23, "PBEsol": 1.14}, "mean_from_the_free_atom_eV": {"r²SCAN": -1.34, "r²SCAN+rVV10": -1.8, "PBEsol": -1.92, "HSE06": -1.97, "DD-PBE0": -2.75}, "r²SCAN_lowest_sites": {"cell 1": {"from_its_crystal_eV": 1.29, "charge_correction_in_that_eV": 1.63, "film's_bonds_changed": {"broken": {"Al–O": 4, "Si–O": 1}, "made": {"Al–O": 6, "Si–O": 1}}, "neighbours_Å": "O 1.86, O 1.86, O 1.94, O 1.94", "guest's_Bader_charge_e": 1.97, "cell's_moment_μB": 0, "atoms_within_3.6_Å_of_the_guest_xyz": "O 0.56 -1.08 -1.40; O 0.35 -0.91 1.58; O -1.24 1.29 -0.74; O 0.67 1.55 0.95; Al 1.54 0.46 2.20; Al -1.37 2.50 0.71; O -0.89 -2.86 0.11; O -2.19 1.37 1.76; Al 0.20 -2.87 -1.24; Si -2.30 0.96 -2.00; O 2.99 -0.15 1.14; O -1.67 -0.36 -2.79; Al -0.03 -0.93 -3.17; Al 0.09 -2.87 1.71; O 2.25 -2.70 0.62"}, "cell 2": {"from_its_crystal_eV": 1.7, "charge_correction_in_that_eV": 1.86, "film's_bonds_changed": {"broken": {"Al–O": 7}, "made": {"Al–O": 6}}, "neighbours_Å": "O 1.80, O 1.81, O 1.90, O 1.96", "guest's_Bader_charge_e": 2.02, "cell's_moment_μB": 0, "atoms_within_3.6_Å_of_the_guest_xyz": "O -1.79 -0.17 -0.14; O 0.78 1.53 0.55; O 0.51 -0.45 -1.78; O -0.05 -1.01 1.68; O 2.15 -1.16 0.62; O -0.68 2.24 -1.60; Si 1.54 -1.17 2.10; Al -0.20 0.97 -2.72; Al 0.16 2.53 1.88; Al -2.56 -0.88 -1.64; Al -2.87 -0.92 1.05; Al 0.38 -2.29 -2.23; O -1.43 1.93 2.16; O -1.82 0.21 -2.85; O -1.48 -2.33 -2.00; Al 2.16 2.65 0.26; Al -0.69 -2.60 2.37"}}}}, "run_times": ["the guest's starting places, by geometry alone, 2 runs: 5 to 6 s each on 4 vCPUs (AMD EPYC 9755).", "relaxations with a learned potential, and not DFT, 16 runs (113 atoms): 3 to 19 s each on one shared H100.", "relaxations at each charge, in r²SCAN at the searches' cutoff, in our DFT code, 2 runs (113 atoms): 79 to 94 s each on one H100.", "relaxations at each charge, in r²SCAN at the searches' cutoff, in our DFT code, 8 runs (113 atoms): 99 to 698 s each on 4 vCPUs (AMD EPYC 9755).", "relaxations of the film with the guest taken out, in r²SCAN at the searches' cutoff, in our DFT code, 4 runs (112 atoms): 266 to 475 s each on 4 vCPUs (AMD EPYC 9755).", "single points in r²SCAN, with the search for lower states, in our DFT code, 4 runs (112 atoms): 40 to 147 s each on 8 vCPUs (AMD EPYC 9755).", "single points in r²SCAN, then r²SCAN+rVV10, then PBEsol, with the search for lower states, in our DFT code, 10 runs (112 to 113 atoms): 40 to 203 s each on 8 vCPUs (AMD EPYC, AMD EPYC 9755).", "single points in HSE06, then DD-PBE0, with the search for lower states, in our DFT code, 2 runs (112 atoms): 13 to 15 s each on one H200.", "single points in HSE06, then DD-PBE0, with the search for lower states, in our DFT code, 8 runs (113 atoms): 14 to 66 s each on one H100.", "the free atom in r²SCAN, in our DFT code (1 atoms): 166 s on 8 vCPUs (AMD EPYC).", "the free atom in r²SCAN+rVV10, in our DFT code (1 atoms): 173 s on 8 vCPUs (AMD EPYC).", "the free atom in PBEsol, in our DFT code (1 atoms): 154 s on 8 vCPUs (AMD EPYC).", "the free atom in HSE06, in our DFT code (1 atoms): 164 s on 8 vCPUs (AMD EPYC).", "the free atom in DD-PBE0, in our DFT code (1 atoms): 528 s on 8 vCPUs (Intel Xeon).", "the guest's own crystal, relaxed in r²SCAN, in our DFT code (4 atoms): 36 s on 8 vCPUs (AMD EPYC).", "the guest's own crystal, relaxed in r²SCAN+rVV10, in our DFT code (4 atoms): 31 s on 8 vCPUs (AMD EPYC).", "the guest's own crystal, relaxed in PBEsol, in our DFT code (4 atoms): 22 s on 8 vCPUs (AMD EPYC)."]}